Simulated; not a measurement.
{"formula": "RbCaNpCl6", "space_group": "P-31c", "property": "magnetic ground state among collinear orders", "method": {"name": "r²SCAN+U (U = 1 eV on Np)", "program": "dft", "known_error": "Our tests don't give its error for the magnetic order of a compound of Np or Pu, and it can choose the wrong order, or give one to a crystal that really has none."}, "notes": ["The moments are spins alone, and a site's is that within a sphere whose radius is about 0.4 of its atom's shortest bond.", "The values with spin–orbit coupling rest on a further run, with no atom moved and the spins started along c. All the others leave it out. A small change in an actinide's spin doesn't show that the coupling matters little.", "The moments on neptunium are the spins alone, without the orbital moment, which opposes the spin and is usually as large or larger. The real moments on neptunium, and their order, may be quite different, or they may vanish.", "This is the lowest state found from six collinear starts.", "With spin–orbit coupling a gap in r²SCAN+U is usually too narrow, so it needn't be nearer the real one than the gap without."], "caution": "Some of these results are doubtful; see the notes after them.", "values": {"magnetic_order": "ferromagnetic", "kind_of_order_is_decided_in_this_method": false, "net_moment_μB_per_formula_unit": 4.0, "magnetisation_T": 0.15, "site_moments_μB": {"Np": 3.7}, "with_spin_orbit": {"sizes_of_spin_moments_μB": {"Np": 3.57}, "net_spin_moment_μB_per_formula_unit": 3.88}, "without_it_on_the_same_k_points": {"sizes_of_spin_moments_μB": {"Np": 3.7}, "net_spin_moment_μB_per_formula_unit": 4.0}}, "structure": {"cell": {"a": 7.265, "c": 13.804}, "sites": [["Rb", "2b", 0, 0, 0], ["Ca", "2c", "1/3", "2/3", 0.25], ["Np", "2d", "2/3", "1/3", 0.25], ["Cl", "12i", -0.0028, 0.3685, 0.6405]], "relaxed_in": "r²SCAN+U (U = 1 eV on Np)", "starting_structure": "a calculated one from the Alexandria database"}, "ground_state": {"method": "r²SCAN+U", "program": "dft", "energy_above_hull_meV_per_atom": 41}, "notes_on_the_results": {"notes": ["The magnetic order is undecided, since the lowest states are too close to rank with confidence. One of them has opposed spins and no net moment, and the values are for another. The spins lie 7.3 Å or more apart and hardly couple, so they would be paramagnetic at all but the lowest temperatures.", "The electrons with a U may settle in several states, and this is the lowest that a search found in this cell."]}}